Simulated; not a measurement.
{"formula": "Ba2InGeSe5", "space_group": "Cmc2_1", "property": "band gap", "method": {"name": "HSE06, without phonons or spin–orbit coupling, but for the values that name the coupling", "program": "dft", "known_error": "In our tests HSE06 closed several narrow gaps, of up to 0.3 eV, and an optical one of 0.75 eV. A zero can also be false where the real crystal has a lower symmetry."}, "notes": ["The calculation keeps the crystal's symmetry, so it could miss a gap that needs orbitals or charges to order, or atoms to pair."], "values": {"band_gap_eV": 0.0, "band_gap_with_spin_orbit_eV": 0.0}, "structure": {"cell": {"a": 4.25, "b": 19.103, "c": 12.76}, "sites": [["Ba", "4a", 0, 0.1156, 0], ["Ba", "4a", 0, 0.1268, 0.3879], ["In", "4a", 0, 0.4334, 0.2344], ["Ge", "4a", 0, 0.2289, 0.6687], ["Se", "4a", 0, 0.0428, 0.6246], ["Se", "4a", 0, 0.2841, 0.0388], ["Se", "4a", 0, 0.3035, 0.3106], ["Se", "4a", 0, 0.3542, 0.6915], ["Se", "4a", 0, 0.4986, 0.4093]], "relaxed_in": "r²SCAN+rVV10", "starting_structure": "a calculated one from the Alexandria database"}, "ground_state": {"method": "r²SCAN+rVV10", "program": "dft", "energy_above_hull_meV_per_atom": 99, "band_gap_eV": 0.0, "magnetic_order": "none"}, "notes_on_the_results": {"notes": ["When HSE06 is made self-consistent with spin–orbit coupling, there is still no gap."]}, "run_times": {"this_property": ["HSE06 single point with band energies (18 atoms, 60 k-points, bands at 9 k-points): 2.4 min on 32 vCPUs (Intel Xeon).", "r²SCAN+SOC single point with band energies (18 atoms, 81 k-points, with a search for the band edges over many further k-points): 2.7 min on 16 vCPUs (Intel Xeon).", "HSE06+SOC single point with band energies (18 atoms, 60 k-points, bands at 4 k-points): 60 min on 8 vCPUs (Intel Xeon).", "r²SCAN single point (18 atoms, 20 k-points): 28 s on 4 vCPUs (Intel Xeon).", "r²SCAN single point (18 atoms, 180 k-points): 45 s on 16 vCPUs (Intel Xeon).", "r²SCAN single point with band energies, 2 runs (18 atoms, 80 k-points): 33 s (bands at 24 k-points) and 68 s (bands at 118 k-points) on 16 vCPUs (Intel Xeon).", "Together these used 11 vCPU-hours."]}}